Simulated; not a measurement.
{"formula": "TlYCo2Cl8", "space_group": "R-3", "property": "effective masses", "method": {"name": "r²SCAN+U+rVV10 without spin–orbit coupling or phonons, as the bare bands' conductivity masses, averaged over each edge's carriers at 300 K", "program": "The DFT code and BoltzTraP2 26.3.1"}, "notes": ["A carrier's mass is the harmonic mean over directions.", "The distance to the next band is the least at one k-point, among the states within 0.1 eV of the edge.", "The moments are held in their order, which a real crystal may have lost at 300 K. Another order, even of nearly the same energy, can halve or double a heavy mass.", "Values are capped at 50 mₑ. A heavier mass is only rough, and the interpolation's noise can make it far too light.", "These masses can depend strongly on the U, and with the same U two codes differed by a quarter in one of our tests. Real carriers in such a crystal may hop as small polarons, which are left out.", "Coordinates of k are in the reciprocal axes of the conventional cell.", "The remaining notes are on the crystal's structure and ground state.", "In our tests on five chlorides and bromides, the gap in r²SCAN with a U was up to 1.5 eV too narrow.", "r²SCAN+U+rVV10 can choose the wrong magnetic order, or give one to a crystal that really has none."], "caution": "Some of these results are doubtful; see the notes after them.", "structure": {"cell": {"a": 6.307, "c": 27.042}, "sites": [["Tl", "3a", 0, 0, 0], ["Y", "3b", 0, 0, 0.5], ["Co", "6c", 0, 0, 0.2522], ["Cl", "6c", 0, 0, 0.3336], ["Cl", "18f", 0.0013, 0.3179, 0.1099]], "relaxed_in": "r²SCAN+U+rVV10 (U = 2.3 eV on Co)", "starting_structure": "a calculated one from the Alexandria database"}, "values": {"electron_mass_mₑ": "over 50", "electron_masses_by_direction_mₑ": {"in the ab plane": "over 50", "along c": "over 50"}, "electron_density_of_states_mass_mₑ": 29, "effective_density_of_conduction_states_at_300_K_per_cm3": 4e+21, "conduction_bottom_at": "zone-boundary point k = (0.5, 0, 0.5)", "distance_to_the_next_conduction_band_of_its_spin_eV": 0.17, "hole_mass_mₑ": 7.9, "hole_masses_by_direction_mₑ": {"in the ab plane": 5.5, "along c": "over 50"}, "hole_density_of_states_mass_mₑ": 12, "effective_density_of_valence_states_at_300_K_per_cm3": 1e+21, "valence_top_at": "near k = (0.67, −0.36, 0.43)", "distance_to_the_next_valence_band_of_its_spin_eV": 0.02}, "ground_state": {"method": "r²SCAN+U+rVV10", "program": "dft", "energy_above_hull_meV_per_atom": 78, "magnetic_order": "antiferromagnetic", "kind_of_order_is_decided_in_this_method": false}, "notes_on_the_results": {"notes": ["The conduction band comes within 0.02 eV of its bottom at a point near k = (0.67, −0.36, 0.43) too.", "Electrons, whose edge lies at the zone-boundary point k = (0.5, 0, 0.5): 110 mₑ in the ab plane and 1000 along c, with a harmonic mean of 150. Their band comes within 0.02 eV of that edge at a point near k = (0.67, −0.36, 0.43), where the gap counts as direct. Their density-of-states mass, with all bands and valleys, is 29.4 mₑ. At the edge's own wavevector, the next band of its spin lies 0.17 eV higher. Among the states within 0.1 eV of the edge, that vertical distance is no smaller.", "Holes, whose edge lies at a point near k = (0.67, −0.36, 0.43): 5.53 mₑ in the ab plane and 55 along c, with a harmonic mean of 7.90. Their density-of-states mass, with all bands and valleys, is 12.0 mₑ. At the edge's own wavevector, the next band of its spin lies 0.41 eV lower. Among the states within 0.1 eV of the edge, that vertical distance falls to about 0.02 eV.", "HSE06 puts a band edge in another valley, so the masses may differ from these.", "The remaining notes are on the crystal's structure and ground state.", "The magnetic order is undecided, since the lowest states are too close to rank with confidence.", "The gap depends on the order: in r²SCAN+U+rVV10 and on the same k-points, another state, with a net moment of 6.0 μB per formula unit, has a gap that is 0.17 eV narrower."], "on_the_method": {"known_error": "We have no test on magnets or on bands as narrow as its electrons' and holes', whose masses depend strongly on the functional and the U, and whose real carriers often hop as small polarons."}}, "run_times": {"this_property": ["r²SCAN+U+rVV10 single point with band energies, 6 runs (12 atoms, 196 k-points, spin-polarised): from 34 s (bands at 35 k-points) to 2.2 min (bands at 320 k-points) on 16 vCPUs (Intel Xeon), summing to 7.3 min.", "BoltzTraP2, band interpolation and Boltzmann transport (12 atoms, 12 bands, 324 irreducible k-points): 8 s on 4 vCPUs (AMD EPYC).", "Together these used 2.0 vCPU-hours."]}}